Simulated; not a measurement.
{"formula": "CsTbSiS4", "space_group": "P2_12_12_1", "property": "piezoelectric response", "method": {"name": "r²SCAN+rVV10, from the Berry phases and stresses of strained cells, the Born charges and the vibrations at Γ, at 0 K, with the response to a field in r²SCAN", "program": "our DFT code", "known_error": "In our tests of r²SCAN on three crystals like wurtzite, d₃₃ was 2 to 20% from the measured one, and a soft crystal's coefficients, or those whose electrons' and atoms' parts largely cancel, can be much further off; none of those tests used our PAW files with 4f in the core."}, "notes": ["The coefficients are the independent ones of one domain, in Voigt's notation, with x along a and y in the plane of a and b. e is for a held strain, and d for a free crystal. Both change sign in the inverted crystal.", "The remaining notes are on the crystal's structure and ground state.", "Tb is calculated as trivalent, with its 4f electrons held in the core, so their moment and levels are left out. Its PAW file is pslibrary's, regenerated with an added f projector that was set by agreement with VASP.", "The gap in r²SCAN+rVV10 is usually too narrow, but the 4f levels that are left out, above all Pr's and Tb's, can really lie inside a wide gap, and make the real one narrower still."], "caution": "Some of these results are doubtful; see the notes after them.", "values": {"largest_longitudinal_e_C_per_m2": 0.01, "largest_longitudinal_d_pC_per_N": 0.1, "largest_shear_d_pC_per_N": 2.6, "size_of_hydrostatic_d_pC_per_N": 0.0, "largest_longitudinal_g_mV_m_per_N": 1.3, "largest_thickness_coupling_k2_percent": 0.0, "largest_shear_thickness_coupling_k2_percent": 0.0, "largest_clamped_film_e31f_C_per_m2": 0.04, "largest_harvesting_figure_GPa": 0.02, "e_C_per_m2": {"e14": 0.0, "e25": 0.02, "e36": -0.04}, "d_pC_per_N": {"d14": 0.0, "d25": 2.6, "d36": -2.1}, "elastic_constants_GPa": {"C11": 55.8, "C12": 16.3, "C13": 11.4, "C22": 73.9, "C23": 11.7, "C33": 50.9, "C44": 12.0, "C55": 7.4, "C66": 16.9}}, "structure": {"cell": {"a": 6.318, "b": 6.667, "c": 17.575}, "sites": [["Cs", "4a", -0.0016, 0.01, 0.0315], ["Tb", "4a", 0.2072, 0.5177, 0.7281], ["Si", "4a", 0.2102, 0.0196, 0.3337], ["S", "4a", 0.0547, 0.5153, 0.0945], ["S", "4a", 0.0666, 0.7477, 0.8544], ["S", "4a", 0.1043, 0.246, 0.8456], ["S", "4a", 0.111, 0.0722, 0.2202]], "relaxed_in": "r²SCAN+rVV10", "starting_structure": "a measured one from the Crystallography Open Database"}, "ground_state": {"method": "r²SCAN+rVV10", "program": "our DFT code", "energy_above_hull_meV_per_atom": 0, "magnetic_order_without_4f_moments": "none"}, "notes_on_the_results": {"notes": ["The longitudinal e is largest in size along (x, y, z) = (0.58, 0.58, 0.58), at −0.01 C/m². Of that, 0.00 comes from the electrons with the atoms held, and −0.01 from the atoms' shifts.", "A plate's most nearly longitudinal thickness vibration has a coupling k² of under 0.1%, however the plate is cut. A shear thickness vibration's k² is under 0.1% in any cut.", "In a film that its substrate holds in the plane, the transverse coefficient e₃₁,f, which is the charge on its faces for a stretch in the plane, is up to 0.04 C/m² in size, with the film's normal along (x, y, z) = (0.25, 0.25, 0.93). The harvesting figure e₃₁,f²/ε is under 0.1 GPa.", "In size, the largest longitudinal d is 0.1 pC/N, along (x, y, z) = (0.58, 0.58, 0.58). The largest voltage coefficient g of a plate with electrodes on its faces, which is d over the free crystal's permittivity, both along its normal, is 1.3 mV m/N, along (x, y, z) = (0.55, 0.55, 0.64). The largest shear coefficient of any cut is 2.6 pC/N in size, with the field along b, and the shear in the plane normal to the field. The crystal isn't polar, so an equal pressure on all sides gives no polarisation.", "No total e here reaches 0.1 C/m², and two programs' values can differ by 0.02 C/m², so e and the figures that follow from it are rough."]}, "run_times": {"this_property": ["Our DFT code, r²SCAN+rVV10 finite-difference Γ-point phonons with their ground state (28 atoms, 12 k-points): 45 min on 16 vCPUs (AMD EPYC).", "Our DFT code, r²SCAN DFPT permittivity and Born charges with their ground state (28 atoms, 12 k-points, 72-point k-mesh for the field's response in a reduced basis): 6.3 min on 16 vCPUs (AMD EPYC).", "Our DFT code, r²SCAN+rVV10 single point with Berry-phase polarisation, 7 runs (28 atoms, 32 k-points): 19 to 27 s each on 16 vCPUs (AMD EPYC), summing to 2.6 min.", "Together these used 14 vCPU-hours."]}}